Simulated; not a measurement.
{"formula": "BaTi2F10", "space_group": "C2/c", "property": "point defect", "of": {"defect": "O on F's site", "site": ["F", "4e", 0, 0.8026, 0.25]}, "method": {"name": "r²SCAN supercell at one k-point, searched from several starting structures in PBEsol, corrected for its size, and set against HSE06's band edges", "program": "VASP 6.6.1, with our DFT code for the band edges and the permittivity, and pydefect 0.10.1 for the correction", "known_error": "Twenty-four acceptors' levels were 0.26 eV from measured ones on average, and mostly too deep; formation energies were 0.5 eV off for Schottky and Frenkel pairs, nearly all in halides, and a like calculation of neutral oxygen vacancies was 0.8 eV off."}, "notes": ["Only the nearest neighbours are listed, so longer bonds may be left out.", "The remaining notes are on the crystal's structure and ground state.", "The gap of a halide in r²SCAN is typically 25 to 35% too narrow, by our tests."], "caution": "Some of these results are doubtful; see the notes after them.", "values": {"stable_charges": null, "transition_levels": null, "formation_energy_with_fermi_level_at_valence_band_top_eV": null, "formation_energy_with_fermi_level_in_mid_gap_eV": null}, "structure": {"cell": {"a": 6.016, "b": 14.763, "c": 8.387, "beta": 107.08}, "sites": [["Ba", "4e", 0, 0.0763, 0.25], ["Ti", "8f", 0.1936, 0.343, 0.1061], ["F", "4e", 0, 0.294, 0.25], ["F", "4e", 0, 0.8026, 0.25], ["F", "8f", 0.0814, 0.3607, 0.552], ["F", "8f", 0.1621, 0.208, 0.0757], ["F", "8f", 0.1835, 0.059, 0.9854], ["F", "8f", 0.2258, 0.4294, 0.2674]], "relaxed_in": "r²SCAN", "starting_structure": "a guess, made by putting other elements into another crystal's structure, and relaxing or resizing it with learned potentials"}, "ground_state": {"method": "r²SCAN", "program": "our DFT code", "energy_above_hull_meV_per_atom": 32, "magnetic_order": "none"}, "notes_on_the_results": {"notes": ["Charges from +3 to −1 were calculated, in a supercell of 78 atoms whose images lie 10.9 Å apart. There, at one mean-value k-point, away from Γ, VASP relaxed 21 defect structures with PBEsol, and then, with r²SCAN, the best at each charge that the defect held. A relaxation stops, often at its first step in the second functional, once it is predicted to gain under 4 meV more in the first or 8 meV in the second, and that gain is counted. One that runs out of steps may have up to 50 meV left. The size correction (after Kumagai and Oba) uses a static permittivity of 9.0 to 12.4 by axis. Of three sites it is on the one that is lowest at a charge of −1, by 0.24 and 0.32 eV in PBEsol. Its other charges were started only there, and on another site its levels may differ. Of the six sites that F has, only three were calculated.", "The band edges are HSE06's, by our DFT code, 6.2 eV apart. Aligned by the mean electrostatic potential, HSE06's valence-band top lies 1.04 eV below r²SCAN's, and its conduction-band bottom 0.63 eV above r²SCAN's, whose gap is 4.53 eV with the supercell's settings. Unless it is said below, a deep level stays put while those edges move, so its depth changes by that edge's shift.", "The defect's levels aren't settled, since at a charge of +3 a run didn't finish or didn't settle.", "The study goes on without counting those runs of the defect, so none of the numbers below is settled. As the Fermi level rises through the gap, the defect's charge goes from +3 to +2, then 0, then −1. (+3/+2) lies 0.74 eV above the valence-band top and 5.46 eV below the conduction-band bottom. (+2/0) lies 2.28 eV above the valence-band top and 3.92 eV below the conduction-band bottom. It takes more than one electron at once, but there the charge +1 lies 0.02 eV higher, so near that a negative U isn't shown. (0/−1) lies 2.96 eV above the valence-band top and 3.24 eV below the conduction-band bottom. A missing state could only deepen the acceptor level.", "At a charge of −1, it has 2 Ti at 1.83 Å, where F had 2 Ti at 1.98 Å. At a charge of 0, with one unpaired electron and 76% of the atoms' spin on one O, it has 2 Ti at 1.97 to 2.02 Å and 1 F at 2.24 Å, where F had 2 Ti at 1.98 Å. At a charge of +2, with one unpaired electron and 67% of the atoms' spin on one O, it has 1 F at 1.39 Å, where F had 2 Ti at 1.98 Å (of which 2 Ti are now 2.20 to 2.91 Å away), and lies 1.3 Å off the site, and 6 F atoms have moved 1.2 to 1.5 Å off their sites. At a charge of +3, it has 2 F at 1.42 to 1.46 Å, where F had 2 Ti at 1.98 Å (of which 2 Ti are now 2.34 to 3.09 Å away), and lies 0.9 Å off the site, and 6 F atoms have moved 1.4 to 1.8 Å off their sites.", "Formation energy, not settled: 2.02 eV with the Fermi level in mid-gap (−3.13 eV at the valence-band top and −1.08 eV at the conduction-band bottom), under the conditions of growth that favour the defect most, with chemical potentials, counted from the elements at 0 K, of −1.10 eV for O and −2.48 eV for F, in equilibrium with O₂ gas at 1000 K and 1 bar, solid TiF₄ from the Materials Project and solid TiOF₂ from our own calculations. Where the energy is below zero, the defect would form until it had moved the Fermi level. These energies put the crystal 32 meV per atom above its competing phases of other formulas, so it is taken as level with them, which narrows the chemical potentials' range or fixes them.", "At a charge of 0 the defect can capture an electron from the conduction-band bottom, which frees 3.24 eV. Its luminescence isn't settled, since its levels aren't, so these numbers are only for information. The atoms then move, by 3.8 amu^½ Å in mass-weighted distance, and give 2.14 eV to phonons, so the emission peaks at 1.10 eV. Of that relaxation, 0.54 eV is the correction for the cell's size, mostly for the ions' polarisation beyond it. The motion and its forces are only those within the cell. By the forces that set off that motion, the phonons' mean energy is 54 meV, and so the Huang–Rhys factor is 40. That makes the band 0.80 eV wide at half its height in the cold, and 0.91 eV at 300 K. The two states' parabolas cross 0.14 eV up, which is the classical barrier to capture without light. Any error in HSE06's gap passes into these energies.", "At a charge of +3 at least one starting structure didn't settle, or rearranged the whole cell, and is left out."]}, "run_times": {"this_property": ["Our DFT code, r²SCAN single point (26 atoms, 40 k-points): 16 s on 4 vCPUs (Intel Xeon).", "Our DFT code, HSE06 single point with band energies (26 atoms, 20 k-points, bands at 2 k-points): 2.2 min on 16 vCPUs (Intel Xeon).", "Our DFT code, r²SCAN single point with band energies (26 atoms, 60 k-points, bands at 4 k-points): 6 s on 16 vCPUs (AMD EPYC).", "Our DFT code, r²SCAN DFPT Γ-point phonons, permittivity and Born charges with their ground state (26 atoms, 40 k-points, further k-points of its own for the field's response): 66 s on 16 vCPUs (AMD EPYC).", "pydefect, finite-size charge corrections, 23 runs: 2 to 4 s each on 4 vCPUs, summing to 68 s.", "Its runs, timed or not, include those on the perfect crystal, and any on an element, but not those behind its hull of competing phases."]}}